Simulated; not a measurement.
{"formula": "Sc4Ag3Au", "space_group": "P4/mmm", "property": "Bader charges", "method": {"name": "r²SCAN, with Bader's analysis of the density", "program": "our DFT code", "known_error": "In our tests on over 100 crystals, our DFT code's and VASP's mean charges of an element differed by 0.01 e in the median, and by about 0.3 e at most, in perchlorates, where our DFT code's match a calculation with all the electrons."}, "notes": ["Sites are numbered by element in the order of the structure's list, and are given only where an element's atoms differ by 0.05 e or more.", "A Bader charge is not an oxidation state: in a salt it's usually smaller, and in an alloy it also counts how the atoms share the space.", "Our own script averages the atoms' charges, and gives any maximum of the density on a bond between two like atoms of a non-metal or metalloid to those atoms.", "Electrons between the atoms, as in an electride, count as an atom's unless the density has a maximum there.", "The values leave out spin–orbit coupling."], "values": {"mean_charges_e": {"Sc": 1.58, "Ag": -1.51, "Au": -1.79}, "charges_of_unlike_sites_e": {"Sc1": 1.55, "Sc2": 1.61}, "mean_basin_volumes_Å3": {"Sc": 11.8, "Ag": 27.4, "Au": 28.7}}, "structure": {"cell": {"a": 3.41, "c": 13.607}, "sites": [["Sc", "2g", 0, 0, 0.1259], ["Sc", "2g", 0, 0, 0.3782], ["Ag", "1c", 0.5, 0.5, 0], ["Ag", "2h", 0.5, 0.5, 0.2507], ["Au", "1d", 0.5, 0.5, 0.5]], "relaxed_in": "r²SCAN", "starting_structure": "a calculated one from the Alexandria database"}, "ground_state": {"method": "r²SCAN", "program": "our DFT code", "energy_above_hull_meV_per_atom": 26, "magnetic_order": "none"}, "run_times": {"this_property": ["Our DFT code, r²SCAN single point with Bader charges (8 atoms, 600 k-points): 20 s on 4 vCPUs (AMD EPYC)."]}}